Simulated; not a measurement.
{"series": "Core levels after adsorption of GaCl3 on hydroxylated crystalline oxides", "what_changes": "the oxide", "about": "These values are gathered from the members' own records, and the series may have further members that aren't given here. A pair of members is compared in the methods that have both. The methods disagree on it if two put it in opposite orders, each by more than any stated margin, and it's otherwise too close to tell if one is within that margin. Signs are counted likewise. A percentage is null where the mean size is within the margin. Agreement between methods doesn't show that they're right.", "quantities": [{"quantity": "Ga 2p3/2 binding energy from the clean face's vacuum level, in eV", "methods_and_checks": ["Plane-wave PAW DFT in VASP 6.6.1, as the difference of total energies with and without a core hole, corrected on a surface for the hole's periodic images. Each functional takes the same structure, which r²SCAN+rVV10 in our DFT code relaxed, mostly from a learned potential's proposal. Each element's binding energies are tied to one measured line, so the functionals' agreement on their size shows little, and it's their changes between members that test them. The runs have a frozen core, and on our test molecules r²SCAN's 2p shifts of Al, Si, P and S were on average 6 to 7% larger than all-electron PySCF's, by up to 0.6 eV, and some metals' were off by as large a share or more. A small shift whose initial- and final-state parts nearly cancel can be off by a larger one. A member with unlike atoms of an element gives the sort that its note names. Unless the quantity names an element, that atom can be of another element from one member to the next, as the one that binds comes first. Outside metals each face has its own zero, its vacuum level, so a change of binding energy between faces includes that of their potentials, and spectra wouldn't show it as it stands. Members can differ in their site and coverage, and their own records have the known errors."], "members": [{"member": "hydroxylated α-Al₂O₃(0001), with 15.3 bridging OH per nm²", "note": "2p3/2 of Ga in GaCl3, bonded to 3 Cl, and to O of the surface; its own record has a doubt; its sort is unchecked against measurements", "r²SCAN": 1123.21, "HSE06": 1123.27, "PBEsol": 1122.98}, {"member": "α-cristobalite SiO₂(101) with 4.9 single silanols per nm²", "note": "2p3/2 of Ga in GaCl3, bonded to 3 Cl, and to O of the surface; its sort is unchecked against measurements", "r²SCAN": 1124.6, "HSE06": 1124.68, "PBEsol": 1124.34}, {"member": "hydroxylated monoclinic HfO₂(-111), with 2.3 terminal OH and 2.3 bridging OH per nm²", "note": "2p3/2 of Ga in GaCl3, bonded to 3 Cl, and to O of the surface; its sort is unchecked against measurements", "r²SCAN": 1123.6, "HSE06": 1123.7, "PBEsol": 1123.33}], "agreement": {"margin": 0.1, "all methods": {"on_each_member's_sign": {"agree": 3, "disagree": 0}, "on_each_pair's_order": {"agree": 3, "disagree": 0}}, "HSE06 against r²SCAN": {"on_each_member's_sign": {"agree": 3, "disagree": 0}, "on_each_pair's_order": {"agree": 3, "disagree": 0}, "mean_difference": 0.08, "mean_absolute_difference_as_percent_of_the_mean_size": 0.0, "mean_absolute_difference_in_changes_between_members_as_percent_of_their_mean_size": 2.9}, "PBEsol against r²SCAN": {"on_each_member's_sign": {"agree": 3, "disagree": 0}, "on_each_pair's_order": {"agree": 3, "disagree": 0}, "mean_difference": -0.253, "mean_absolute_difference_as_percent_of_the_mean_size": 0.0, "mean_absolute_difference_in_changes_between_members_as_percent_of_their_mean_size": 2.9}}}, {"quantity": "Cl 2p3/2 binding energy from the clean face's vacuum level, in eV", "methods_and_checks": ["Plane-wave PAW DFT in VASP 6.6.1, as the difference of total energies with and without a core hole, corrected on a surface for the hole's periodic images. Each functional takes the same structure, which r²SCAN+rVV10 in our DFT code relaxed, mostly from a learned potential's proposal. Each element's binding energies are tied to one measured line, so the functionals' agreement on their size shows little, and it's their changes between members that test them. The runs have a frozen core, and on our test molecules r²SCAN's 2p shifts of Al, Si, P and S were on average 6 to 7% larger than all-electron PySCF's, by up to 0.6 eV, and some metals' were off by as large a share or more. A small shift whose initial- and final-state parts nearly cancel can be off by a larger one. A member with unlike atoms of an element gives the sort that its note names. Unless the quantity names an element, that atom can be of another element from one member to the next, as the one that binds comes first. Outside metals each face has its own zero, its vacuum level, so a change of binding energy between faces includes that of their potentials, and spectra wouldn't show it as it stands. Members can differ in their site and coverage, and their own records have the known errors."], "members": [{"member": "hydroxylated α-Al₂O₃(0001), with 15.3 bridging OH per nm²", "note": "2p3/2 of Cl in GaCl3, bonded to Ga; its own record has a doubt; its sort is unchecked against measurements", "r²SCAN": 203.74, "HSE06": 203.71, "PBEsol": 203.76}, {"member": "α-cristobalite SiO₂(101) with 4.9 single silanols per nm²", "note": "2p3/2 of Cl in GaCl3, bonded to Ga; its sort is unchecked against measurements", "r²SCAN": 205.05, "HSE06": 205.05, "PBEsol": 205.06}, {"member": "hydroxylated monoclinic HfO₂(-111), with 2.3 terminal OH and 2.3 bridging OH per nm²", "note": "2p3/2 of Cl in GaCl3, bonded to Ga, and to Hf of the surface; its sort is unchecked against measurements", "r²SCAN": 204.32, "HSE06": 204.33, "PBEsol": 204.28}], "agreement": {"margin": 0.1, "all methods": {"on_each_member's_sign": {"agree": 3, "disagree": 0}, "on_each_pair's_order": {"agree": 3, "disagree": 0}}, "HSE06 against r²SCAN": {"on_each_member's_sign": {"agree": 3, "disagree": 0}, "on_each_pair's_order": {"agree": 3, "disagree": 0}, "mean_difference": -0.00667, "mean_absolute_difference_as_percent_of_the_mean_size": 0.0, "mean_absolute_difference_in_changes_between_members_as_percent_of_their_mean_size": 3.1}, "PBEsol against r²SCAN": {"on_each_member's_sign": {"agree": 3, "disagree": 0}, "on_each_pair's_order": {"agree": 3, "disagree": 0}, "mean_difference": -0.00333, "mean_absolute_difference_as_percent_of_the_mean_size": 0.0, "mean_absolute_difference_in_changes_between_members_as_percent_of_their_mean_size": 4.6}}}, {"quantity": "shift from the substrate's own line, of a surface atom that the species has changed, in eV", "methods_and_checks": ["Plane-wave PAW DFT in VASP 6.6.1, as the difference of total energies with and without a core hole, corrected on a surface for the hole's periodic images. Each functional takes the same structure, which r²SCAN+rVV10 in our DFT code relaxed, mostly from a learned potential's proposal. Each element's binding energies are tied to one measured line, so the functionals' agreement on their size shows little, and it's their changes between members that test them. The runs have a frozen core, and on our test molecules r²SCAN's 2p shifts of Al, Si, P and S were on average 6 to 7% larger than all-electron PySCF's, by up to 0.6 eV, and some metals' were off by as large a share or more. A small shift whose initial- and final-state parts nearly cancel can be off by a larger one. A member with unlike atoms of an element gives the sort that its note names. Unless the quantity names an element, that atom can be of another element from one member to the next, as the one that binds comes first. Outside metals each face has its own zero, its vacuum level, so a change of binding energy between faces includes that of their potentials, and spectra wouldn't show it as it stands. Members can differ in their site and coverage, and their own records have the known errors."], "members": [{"member": "hydroxylated α-Al₂O₃(0001), with 15.3 bridging OH per nm²", "note": "1s of surface O bonded to H and 2 Al, and to Ga of the species; its own record has a doubt; its sort is unchecked against measurements", "r²SCAN": 2.46, "HSE06": 2.48, "PBEsol": 2.31}, {"member": "α-cristobalite SiO₂(101) with 4.9 single silanols per nm²", "note": "1s of surface O bonded to H and Si, and to Ga of the species; its sort is unchecked against measurements", "r²SCAN": 1.69, "HSE06": 1.71, "PBEsol": 1.6}, {"member": "hydroxylated monoclinic HfO₂(-111), with 2.3 terminal OH and 2.3 bridging OH per nm²", "note": "4f7/2 of surface Hf bonded to 6 O, and to Cl of the species; its sort is unchecked against measurements", "r²SCAN": 0.09, "HSE06": 0.11, "PBEsol": 0.07}], "agreement": {"margin": 0.1, "all methods": {"on_each_member's_sign": {"agree": 2, "disagree": 0, "too_close_to_tell": 1}, "on_each_pair's_order": {"agree": 3, "disagree": 0}}, "HSE06 against r²SCAN": {"on_each_member's_sign": {"agree": 2, "disagree": 0, "too_close_to_tell": 1}, "on_each_pair's_order": {"agree": 3, "disagree": 0}, "mean_difference": 0.02, "mean_absolute_difference_as_percent_of_the_mean_size": 1.4, "mean_absolute_difference_in_changes_between_members_as_percent_of_their_mean_size": 0.0}, "PBEsol against r²SCAN": {"on_each_member's_sign": {"agree": 2, "disagree": 0, "too_close_to_tell": 1}, "on_each_pair's_order": {"agree": 3, "disagree": 0}, "mean_difference": -0.0867, "mean_absolute_difference_as_percent_of_the_mean_size": 6.1, "mean_absolute_difference_in_changes_between_members_as_percent_of_their_mean_size": 5.5}}}]}